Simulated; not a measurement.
{"formula": "YOF", "space_group": "R-3m", "property": "vacancy", "of": {"defect": "Y vacancy", "charge": 0}, "method": {"name": "r²SCAN supercell, relaxed in a fixed cell", "program": "dft", "known_error": "In 25 pure metals the vacancy's energy was 0.3 eV from the measured one on average and up to 1.1 eV off, and five vacancies other than O's in compounds with a gap were 0.2 to 1.1 eV too low; no alloy or metallic compound was checked, and of magnetic compounds only two oxides, whose O vacancies were 0.3 and 0.9 eV too high."}, "notes": ["It is in a supercell of 66 atoms that repeats every 10.0 Å.", "In the compound the chemical potential of Y is at most its element's, and wherever it is lower, the vacancy costs less by as much.", "Only the neutral defect was calculated, though in a crystal with a gap a charged one may cost less.", "The remaining notes are on the crystal's structure and ground state.", "The gap in r²SCAN is typically 20 to 30% too narrow, by our tests."], "caution": "Some of these results are doubtful; see the notes after them.", "structure": {"cell": {"a": 3.797, "c": 18.905}, "sites": [["Y", "6c", 0, 0, 0.2415], ["O", "6c", 0, 0, 0.1213], ["F", "6c", 0, 0, 0.3696]], "relaxed_in": "r²SCAN", "starting_structure": "a measured one from the Crystallography Open Database"}, "values": {"formation_energy_with_its_atom_put_in_its_element_eV": 13.77, "the_same_with_no_atom_moved_eV": 16.14, "element_as": "hcp Y (space group P6_3/mmc, ferromagnetic in r²SCAN, unlike the real metal; the moments lower that metal by about 40 meV per Y atom)", "change_of_net_moment_muB": 1.0}, "ground_state": {"method": "r²SCAN", "program": "dft", "energy_above_hull_meV_per_atom": 0, "magnetic_order": "none"}, "notes_on_the_results": {"notes": ["Relaxing moves the nearest atoms: 4 O by between 0.85 Å inwards and 0.31 Å outwards; 4 F by 0.19 Å outwards on average. That counts only the distance from the site, and the whole move is up to 1.29 Å. The distances that shorten by 0.4 Å or more, to under 3.6 Å, are 1 O–O from 2.78 to 1.33 Å, 2 O–Y from 4.43 to 3.45 Å, 2 O–O from 3.80 to 3.09 Å, 4 F–O from 3.98 to 3.32 Å and 2 F–F from 3.80 to 3.17 Å. One further F atom moves by 1.0 Å.", "The crystal's gap in r²SCAN is 5.49 eV, and the vacancy leaves 1.0 electrons in it, about 0.3 eV above the valence band, and 1.0 empty states in it, about 1.5 eV above the valence band. Further filled levels lie up to about 0.1 eV above the valence band.", "Many real oxides, nitrides and halides trap a hole on one or two anions beside a cation's vacancy, and a functional without exact exchange tends to spread it. So such a vacancy's empty levels may lie much deeper in the gap, and nothing here shows that it is a shallow acceptor.", "One Y lies 6.6 Å away, about as far as the supercell reaches, yet its bond to one F, which is 4.5 Å from the defect, goes from 2.42 to 2.62 Å. So the distortion may be that of the defect and its copies together, and a lone one's may differ. A learned potential (PET-OMat) gave DFT its first guess. It also pushed the atoms around this vacancy to look for other minima, and the lowest that it reached in that way led DFT to the form that counts. Such a search can miss a still lower one. Four further starting structures for DFT had a new bond between two of the vacancy's anions. Those gave no clearly lower form. Also relaxed: the same site from a starting structure with bonded anions, 0.05 eV higher (its largest move is O's 1.31 Å, its shortest new contact is O–O at 1.34 Å and its highest filled level lies about 0.5 eV above the valence band); the same site from its first guess, 1.18 eV higher (its largest move is F's 0.20 Å); the same site from a starting structure with bonded anions, 2.31 eV higher (its largest move is F's 1.41 Å, its shortest new contact is F–O at 1.48 Å and its highest filled level lies about 0.4 eV above the valence band); the same site from a starting structure with bonded anions, 2.70 eV higher."]}, "run_times": {"this_property": ["The learned potential PET-OMat, relaxations of a supercell with a vacancy (65 atoms, 1 defect position): 33 s on 16 vCPUs (Intel Xeon).", "r²SCAN relaxation in a fixed cell, 13 runs (8 k-points): from 36 s (66 atoms, 8 steps) to 3.1 min (65 atoms, spin-polarised, 19 steps) on 16 vCPUs (AMD EPYC), summing to 16 min.", "r²SCAN single point, 17 runs (65 atoms, spin-polarised): from 30 s (8 k-points) to 89 s (3×3×3 k-mesh) on 16 vCPUs (AMD EPYC), summing to 13 min.", "r²SCAN single point, 2 runs (6 atoms): 8 s (88 k-points) and 8 s (297 k-points) on 4 vCPUs.", "Together these used 7.8 vCPU-hours.", "Its runs, timed or not, include those on the perfect crystal, but not any shared ones behind its element's energy."]}}